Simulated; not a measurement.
{"subject": "A step of wet etching: the Si–Si bond of SiH₂–Si on an edge of a ten-atom cage cut from silicon and capped with H, as on a (100) face, attacked in water by H₂O₂ with HCl, as an oxidant, with 3 further water molecules", "context": "The cluster is a free molecule that stands for one site of silicon, with no lattice to hold it. The etchant is met in the SC-2 clean. Clusters and etchants are crossed systematically, so this needn't be a workable etch, and one step's rate isn't a film's etch rate.", "cluster_smiles": "[SiH2]1[SiH]2[SiH2][SiH]3[SiH2][SiH]1[SiH2][SiH:2]([SiH2]2)[SiH2:1]3", "etchant_smiles": "[OH:3][OH:4].Cl", "numbered_atoms": "1 is the centre, 2 leaves it, and 3 or an atom like it attacks, and parts from 4. Protons on N, O, S and halogens are free to move, so the names are of the starting forms.", "total_charge": 0, "method": {"search": "A learned potential (OrbMol-v2), with a correction for the solvent that we fitted to DFT, searched at random for the complexes, intermediates and saddles, with protons passing directly or by way of the other molecules. It kept only paths on which the named etchant breaks the named bond, though a water may bind the centre too, and which leave the cluster's other bonds whole. So an attack by another of the molecules, on another bond or on a capping group may be faster. Most of that search ran on a quicker network that we taught to copy the potential, which then refined the lowest. A further search sought only a 1,2-shift, in which the oxidant's O binds one end of the bond, and the other end moves on to it as the oxidant splits. All structures are closed shells, so no path by way of radicals, or of the solid's own electrons and holes, was searched.", "structures_and_vibrations": "B3LYP-D4 in PySCF, in a C-PCM continuum of water with SMD's radii (but at least 2 Å for metals), then converged the lowest candidates, followed each saddle downhill to both its ends by relaxations in short steps, and gave the vibrations, by differences of its forces. Its basis is def2-SVP on H to F, and def2-TZVP on heavier atoms without the main groups' f functions, with diffuse functions on N, chalcogens and halogens. Every structure, vibration and energy here is from DFT or beyond. ", "energies": "Final energies are single points by PySCF, in the def2-TZVPD basis with density fitting, in SMD's continuum of water at 25 °C, with SMD18's radii for Br and I and at least 2 Å for each metal. Elements past Kr have def2's scalar-relativistic core potentials, and there is no other relativity, no spin–orbit coupling and no counterpoise correction. The second continuum is C-PCM, with 1.2 times the van der Waals radii (1.32 Å for H, and at least 2.4 Å for metals) and no surface tensions. The values in a vacuum are on the same structures. There most ions with two or more negative charges don't bind their last electrons, which only the basis holds in. CCSD(T) is a composite estimate of its basis limit in a vacuum, with ωB97M-V's solvation energy added: Hartree–Fock in quadruple zeta, MP2's correlation extrapolated from triple and quadruple zeta (both by PySCF), and Psi4's DLPNO-CCSD(T) less its local MP2 in triple zeta, with its normal cut-offs, but for a tight one on pairs and looser ones on triples. The bases are jun-cc-pV(n+d)Z for H, B to F and Al to Cl, cc-pwCVnZ for the d block, and aug-cc-pwCVnZ less its highest diffuse shell for the heavier p block, with core potentials from Cu on. The d block's outer cores and the heavier p block's d shells are correlated, and other cores are frozen. On 14 small reactions of ours, the local approximation was 0.014 eV (0.6% of their mean size) from canonical CCSD(T) on average, and at most 0.04 eV (3%), and bound every complex a little too weakly.", "charges_and_bond_orders": "Charges, Wiberg's bond orders (both in intrinsic atomic orbitals) and frontier levels are ωB97M-V's in SMD. Atoms are numbered by their lines in that point's own structure, and angles are in degrees.", "free_energies": "A free energy adds to each method's energy the zero-point and thermal terms of a rigid rotor and harmonic oscillator, with Grimme's free-rotor entropy for soft modes, at 1 mol/L. Each state is the lowest arrangement that was found for it, with no symmetry number or entropy of conformers, so values are for one bond. Changes of conformer and of hydrogen bonds, the moves of protons away from an intermediate's centre or within the reactants' and products' complexes, and a metal's uptake of water are all taken to be fast.", "barriers_and_rates": "The barrier is the largest rise in free energy along the path, from the separate reactants, their complex, or any intermediate that is reached before that rise's top. B3LYP-D4, with estimated thermal terms, judges which minima off the path are so reached. But where such a minimum seemed deep enough to raise the barrier, and its way in lay within about 30 kJ/mol of that top, ωB97M-V at 25 °C settles it for all methods. Every method's barrier is along the path that is lowest by ωB97M-V, which needn't be its own lowest. Rates are Eyring's, with no tunnelling or recrossing. The continuum is that of pure water at 25 °C at every temperature, which is a rough stand-in for a hot or concentrated bath, and its own entropy is counted in the energy. Bringing molecules together costs a gas's entropy here, so a barrier from the separate reactants probably grows too fast with temperature, by roughly 15 kJ/mol in 100 K, and these rates give no reliable activation energy."}, "known_errors": "These calculations missed their check against measurements, in every method. On 31 measured rates of molecules in water, ωB97M-V's barriers are 13 kJ/mol (17%) off on average, which is over a hundredfold in rate. It orders 49 of 53 clearly different pairs of molecules' rates rightly, but its differences are about as far off as the measured ones are large. Against 19 etch rates of Si, Ge and their compounds, each taken as one site's barrier, it's 27 kJ/mol (30%) off, and orders only 16 of 21 clear pairs rightly, so it doesn't predict selectivities. Its 22 activation energies are 30 kJ/mol (51%) too low on average. No molecule tested an oxidation, fluoride's attack on Si, or any bond of Si or Ge but Si–O, and nothing tested HfO₂, ZrO₂, a low-k film or any III–V compound but AlN. For Si–Si and Si–H bonds, ωB97M-V's barriers are 4 kJ/mol (5%) off on average against five etch rates of silicon, in baths with no oxidant. In our oxidations by peroxides, ωB97M-V is on average 14 kJ/mol (about 12% of the barrier) above CCSD(T) at 100 highest saddles whose O–O is over 1.7 Å, by up to 49, but on average level with it at 292 shorter ones. So a barrier with a long O–O is probably too high, and its choice between two mechanisms with unlike O–O lengths is unreliable. The products' complex is the lowest oxidised form that was found, which may lie further steps beyond the last saddle. In our own tests, three new searches in place of the one, with an earlier and less thorough way of following them up, moved 102 barriers by 4 kJ/mol (6%) on average, 13 of them by over 10, and by at most 26. Converging and vibrating the structures again in a triple-zeta basis on every atom moved 21 smaller cases' barriers by 1.2 kJ/mol (1.4%) on average, and by at most 4. The forces leave out the grid's response. Adding it, on a finer grid, moved 34 structures' free energies by 0.3 kJ/mol on average (0.4% of a typical barrier), and by at most 3.", "separate_reactants": {"about": "The zero of every level is the cluster alone at 1 mol/L, and the etchant together with its waters at 1 mol/L, each in the continuum. That leaves out the coming together of Cl⁻, H₃O⁺ and H₂O₂ from a dilute bath, whose free energy is +42 kJ/mol by ωB97M-V at 1 mol/L, from three waters round each.", "cluster": {"centre": "Si10", "centre's_charge": 0.24, "centre's_neighbours": [{"atoms": "Si10–Si8", "group": "SiH(Si)(Si), which leaves", "length_ang": 2.347, "bond_order": 0.99, "charge": 0.03}, {"atoms": "Si10–Si4", "group": "SiH(Si)(Si)", "length_ang": 2.348, "bond_order": 0.99, "charge": 0.03, "angle_from_the_leaving_atom": 110}, {"atoms": "Si10–H25", "group": "H", "length_ang": 1.49, "bond_order": 0.96, "charge": -0.1, "angle_from_the_leaving_atom": 110}, {"atoms": "Si10–H26", "group": "H", "length_ang": 1.49, "bond_order": 0.96, "charge": -0.1, "angle_from_the_leaving_atom": 110}], "highest_filled_eV": -9.508, "lowest_empty_eV": 0.382}, "etchant_with_its_waters": {"molecules": "H₂O₂ + Cl⁻ + H₃O⁺ + 2 H₂O", "highest_filled_eV": -9.955}}, "mechanism": "oxidation in one step", "lowest_path_found": [{"point": "the reactants' complex", "molecules": "Si₁₀H₁₆ + H₂O₂ + Cl⁻ + H₃O⁺ + 2 H₂O", "free_energy_at_25_C_kJ_per_mol": {"ωB97M-V": 27.5, "PBE0-D3(BJ)": 29.0, "r²SCAN-D4": 31.7, "LC-ωPBE-D3(BJ)": 24.0, "ωB97M-V in C-PCM": 33.8}, "energy_without_thermal_terms_by_ωB97M-V_kJ_per_mol": -23.4, "centre": "Si10", "centre's_charge": 0.24, "centre's_neighbours": [{"atoms": "Si10–Si8", "group": "SiH(Si)(Si), which leaves", "length_ang": 2.346, "bond_order": 0.99, "charge": 0.04}, {"atoms": "Si10–Si4", "group": "SiH(Si)(Si)", "length_ang": 2.346, "bond_order": 0.99, "charge": 0.03, "angle_from_the_leaving_atom": 110}, {"atoms": "Si10–H31", "group": "H", "length_ang": 1.492, "bond_order": 0.95, "charge": -0.11, "angle_from_the_leaving_atom": 108}, {"atoms": "Si10–H32", "group": "H", "length_ang": 1.484, "bond_order": 0.96, "charge": -0.11, "angle_from_the_leaving_atom": 112}]}, {"point": "saddle 1", "what": "Between the two ends of its descents, Si8–O12 forms, Si10–O12 forms, Si10–Si8 breaks, O11–O12 breaks, H35 moves from O14 to O11 and H41 moves from O12 to O16.", "unstable_mode_per_cm": "463i", "that_mode_mostly_changes": ["O11–O12", "Si8–O12", "Si10–O12"], "free_energy_at_25_C_kJ_per_mol": {"ωB97M-V": 130.4, "PBE0-D3(BJ)": 127.0, "r²SCAN-D4": 102.2, "LC-ωPBE-D3(BJ)": 148.9, "ωB97M-V in C-PCM": 140.5}, "energy_without_thermal_terms_by_ωB97M-V_kJ_per_mol": 76.3, "centre": "Si10", "centre's_charge": 0.45, "centre's_neighbours": [{"atoms": "Si10–Si8", "group": "SiH(Si)(Si), which leaves", "length_ang": 2.429, "bond_order": 0.8, "charge": 0.02}, {"atoms": "Si10–Si4", "group": "SiH(Si)(Si)", "length_ang": 2.352, "bond_order": 0.96, "charge": 0.02, "angle_from_the_leaving_atom": 110}, {"atoms": "Si10–O12", "group": "O(O)", "length_ang": 1.928, "bond_order": 0.35, "charge": -0.5, "hydrogen_bonds_accepted": 1, "angle_from_the_leaving_atom": 73}, {"atoms": "Si10–H31", "group": "H", "length_ang": 1.538, "bond_order": 0.8, "charge": -0.23, "angle_from_the_leaving_atom": 91}, {"atoms": "Si10–H32", "group": "H", "length_ang": 1.495, "bond_order": 0.91, "charge": -0.15, "angle_from_the_leaving_atom": 132}], "other_changing_bonds": [{"atoms": "Si8–O12", "length_ang": 2.629, "bond_order": 0.12}, {"atoms": "O11–O12", "length_ang": 1.591, "bond_order": 0.82}, {"atoms": "O11–H35", "length_ang": 1.069, "bond_order": 0.57}, {"atoms": "O12–H41", "length_ang": 1.557, "bond_order": 0.18}, {"atoms": "O14–H35", "length_ang": 1.418, "bond_order": 0.26}, {"atoms": "O16–H41", "length_ang": 1.032, "bond_order": 0.65}]}, {"point": "the products' complex", "molecules": "Si₁₀H₁₆O + Cl⁻ + H₃O⁺ + 3 H₂O", "free_energy_at_25_C_kJ_per_mol": {"ωB97M-V": -448.3, "PBE0-D3(BJ)": -425.7, "r²SCAN-D4": -434.5, "LC-ωPBE-D3(BJ)": -441.1, "ωB97M-V in C-PCM": -450.0}, "energy_without_thermal_terms_by_ωB97M-V_kJ_per_mol": -500.6, "centre": "Si10", "centre's_charge": 0.84, "centre's_neighbours": [{"atoms": "Si10–Si8", "group": "SiH(O)(Si)(Si), which leaves", "length_ang": 3.123, "bond_order": 0, "charge": 0.67}, {"atoms": "Si10–Si4", "group": "SiH(Si)(Si)", "length_ang": 2.346, "bond_order": 0.96, "charge": -0.02}, {"atoms": "Si10–O12", "group": "O(Si)", "length_ang": 1.669, "bond_order": 0.7, "charge": -0.99, "hydrogen_bonds_accepted": 1}, {"atoms": "Si10–H31", "group": "H", "length_ang": 1.486, "bond_order": 0.92, "charge": -0.15}, {"atoms": "Si10–H32", "group": "H", "length_ang": 1.483, "bond_order": 0.93, "charge": -0.13}], "imaginary_modes_counted_as_real_per_cm": ["22i"]}], "barrier": {"at_25_C_kJ_per_mol": {"ωB97M-V": 130.4, "PBE0-D3(BJ)": 127.0, "r²SCAN-D4": 102.2, "LC-ωPBE-D3(BJ)": 148.9, "ωB97M-V in C-PCM": 140.5}, "range_over_the_methods_kJ_per_mol": 46.7, "that_range_as_percent_of_ωB97M-V's_barrier": 36, "by_ωB97M-V_it_runs": "from the separate reactants to saddle 1", "its_parts_by_ωB97M-V_kJ_per_mol": {"energy_in_a_vacuum": 113.1, "the_continuum": -36.8, "zero_point_energy": -1.8, "thermal_enthalpy": 0.5, "minus_T_times_entropy": 55.5}, "the_same_rise_by_the_structures'_B3LYP-D4_kJ_per_mol": 129.8}, "rates": [{"celsius": 25, "barrier_by_ωB97M-V_kJ_per_mol": 130.4, "log10_of_the_rate_per_second_with_1_mol_per_L_of_etchant_with_its_parts_together": {"ωB97M-V": -10.0, "PBE0-D3(BJ)": -9.5, "r²SCAN-D4": -5.1, "LC-ωPBE-D3(BJ)": -13.3, "ωB97M-V in C-PCM": -11.8}}, {"celsius": 80, "barrier_by_ωB97M-V_kJ_per_mol": 141.1, "log10_of_the_rate_per_second_with_1_mol_per_L_of_etchant_with_its_parts_together": {"ωB97M-V": -8.0, "PBE0-D3(BJ)": -7.5, "r²SCAN-D4": -3.8, "LC-ωPBE-D3(BJ)": -10.7, "ωB97M-V in C-PCM": -9.5}}], "rival_saddles": [{"between_the_same_states_as": "saddle 1", "point": "saddle 2", "what": "Between the two ends of its descents, Si8–O11 forms, Si10–O11 forms, Si10–Si8 breaks, O11–O12 breaks and H33 moves from O11 to O16.", "unstable_mode_per_cm": "598i", "that_mode_mostly_changes": ["O11–O12", "Si10–O11", "Si8–O11"], "free_energy_at_25_C_kJ_per_mol": {"ωB97M-V": 146.5, "PBE0-D3(BJ)": 133.5, "r²SCAN-D4": 97.5, "LC-ωPBE-D3(BJ)": 172.0, "ωB97M-V in C-PCM": 147.4}, "energy_without_thermal_terms_by_ωB97M-V_kJ_per_mol": 94.6, "centre": "Si10", "centre's_charge": 0.38, "centre's_neighbours": [{"atoms": "Si10–Si8", "group": "SiH(Si)(Si), which leaves", "length_ang": 2.463, "bond_order": 0.75, "charge": 0.07}, {"atoms": "Si10–Si4", "group": "SiH(Si)(Si)", "length_ang": 2.346, "bond_order": 0.98, "charge": 0.03, "angle_from_the_leaving_atom": 109}, {"atoms": "Si10–O11", "group": "OH(O)", "length_ang": 2.146, "bond_order": 0.26, "charge": -0.4, "hydrogen_bonds_accepted": 0, "angle_from_the_leaving_atom": 68}, {"atoms": "Si10–H31", "group": "H", "length_ang": 1.482, "bond_order": 0.94, "charge": -0.11, "angle_from_the_leaving_atom": 126}, {"atoms": "Si10–H32", "group": "H", "length_ang": 1.511, "bond_order": 0.86, "charge": -0.17, "angle_from_the_leaving_atom": 92}], "other_changing_bonds": [{"atoms": "Si8–O11", "length_ang": 2.578, "bond_order": 0.17}, {"atoms": "O11–O12", "length_ang": 1.693, "bond_order": 0.7}, {"atoms": "O11–H33", "length_ang": 1.045, "bond_order": 0.63}, {"atoms": "O16–H33", "length_ang": 1.512, "bond_order": 0.21}]}], "net_reaction": {"about": "That bond's reaction with the neutral reagent, between separate molecules in the continuum with no explicit water, each at 1 mol/L but for water, which is pure. The path's own products may differ from these, as by taking up water. Against eight measured equilibria, ωB97M-V's net reactions are 28 kJ/mol (109%) too favourable for the four in which HF replaces a borate's OH, and 6 (47%) off on average for the rest.", "smiles": "OO + [SiH2]1[SiH]2[SiH2][SiH]3[SiH2][SiH]1[SiH2][SiH]([SiH2]2)[SiH2]3 >> O + O1[SiH2][SiH]2[SiH2][SiH]3[SiH2][SiH]1[SiH2][SiH]([SiH2]2)[SiH2]3", "free_energy_at_25_C_kJ_per_mol": {"ωB97M-V": -463.4, "PBE0-D3(BJ)": -438.4, "r²SCAN-D4": -453.0, "LC-ωPBE-D3(BJ)": -452.1, "CCSD(T)": -468.3, "ωB97M-V in C-PCM": -465.5}, "energy_without_thermal_terms_by_ωB97M-V_kJ_per_mol": -477.6}, "starts_in_the_search": 15872, "doubts": ["Some of these results are doubtful; see the notes after them."], "series": ["A bond on an edge of a ten-atom cage cut from silicon and capped with H, as on a (100) face, in which what changes is the centre's groups", "Si–Si bonds of a centre with H in cages cut from silicon, in which what changes is the site", "MH₂–M′ in a ten-atom cage, as on a (100) face, in which what changes is the elements", "SiH₂–Si on an edge of a ten-atom cage cut from silicon and capped with H, as on a (100) face with each etchant"], "structures_ang": {"the separate cluster": ["Si 2.608 -0.470 -0.555", "Si 1.339 -1.629 1.045", "Si -0.480 -2.666 -0.016", "Si -1.821 -1.046 -1.058", "Si -0.543 0.114 -2.649", "Si 1.279 1.159 -1.601", "Si 0.479 2.664 0.014", "Si -0.793 1.516 1.619", "Si 0.545 -0.113 2.651", "Si -2.605 0.468 0.556", "H 3.126 -1.426 -1.574", "H 3.776 0.179 0.103", "H 2.189 -2.660 1.708", "H -1.287 -3.418 0.986", "H 0.016 -3.638 -1.030", "H -2.979 -1.706 -1.727", "H -0.052 -0.833 -3.688", "H -1.392 1.138 -3.322", "H 2.089 1.896 -2.615", "H -0.364 3.701 -0.643", "H 1.624 3.352 0.674", "H -1.299 2.478 2.642", "H -0.253 -0.840 3.678", "H 1.694 0.539 3.339", "H -3.433 -0.253 1.562", "H -3.466 1.494 -0.097"], "the reactants' complex": ["Si 0.037 0.817 -4.056", "Si -1.911 -0.415 -3.602", "Si -3.211 0.742 -2.024", "Si -1.980 1.024 -0.043", "Si -0.084 2.293 -0.589", "Si 1.278 1.096 -2.080", "Si 1.852 -1.057 -1.342", "Si -0.084 -2.244 -0.754", "Si -1.324 -2.517 -2.733", "Si -1.479 -1.122 0.762", "O -0.814 -1.614 5.095", "O 0.365 -0.796 5.139", "Cl 2.314 -2.134 3.222", "O 3.566 1.710 1.093", "O 0.107 1.470 3.574", "O 1.505 0.333 1.787", "H -0.333 2.146 -4.620", "H 0.855 0.102 -5.075", "H -2.694 -0.595 -4.860", "H -3.603 2.069 -2.575", "H -4.459 -0.022 -1.746", "H -2.810 1.758 0.958", "H -0.549 3.524 -1.292", "H 0.658 2.732 0.620", "H 2.514 1.878 -2.377", "H 2.854 -1.029 -0.246", "H 2.478 -1.768 -2.494", "H 0.282 -3.586 -0.214", "H -2.559 -3.305 -2.459", "H -0.520 -3.267 -3.739", "H -2.761 -1.881 0.840", "H -0.908 -1.084 2.132", "H -1.277 -1.294 4.298", "H 0.086 0.730 4.228", "H 1.814 -0.525 2.237", "H 4.044 1.243 0.388", "H 3.290 2.550 0.690", "H 0.931 0.850 2.478", "H -0.813 1.597 3.292", "H 1.016 -1.291 4.558", "H 2.325 0.885 1.528"], "saddle 1": ["Si -2.473 2.283 -2.542", "Si -2.468 1.265 -0.425", "Si -0.881 2.370 0.908", "Si 1.258 2.207 -0.042", "Si 1.184 3.248 -2.142", "Si -0.342 2.107 -3.514", "Si 0.209 -0.169 -3.702", "Si 0.175 -1.213 -1.596", "Si -1.998 -1.012 -0.749", "Si 1.914 -0.026 -0.384", "O 0.982 -0.375 2.457", "O 0.723 -0.770 0.937", "Cl -1.594 -3.922 3.053", "O -1.244 -0.880 3.444", "O 2.581 -2.388 3.147", "O 0.769 -3.291 1.443", "H -2.850 3.721 -2.421", "H -3.487 1.628 -3.418", "H -3.822 1.418 0.187", "H -1.289 3.803 0.992", "H -0.913 1.833 2.295", "H 2.228 2.948 0.821", "H 2.533 3.244 -2.776", "H 0.750 4.671 -2.034", "H -0.366 2.722 -4.874", "H -0.789 -0.821 -4.599", "H 1.546 -0.323 -4.340", "H 0.526 -2.653 -1.777", "H -2.166 -1.775 0.516", "H -3.006 -1.538 -1.718", "H 2.709 0.189 -1.683", "H 3.068 -0.516 0.430", "H 1.641 -1.063 2.786", "H 1.521 -3.221 2.101", "H 0.031 -0.593 2.894", "H -1.431 -1.849 3.327", "H -1.924 -0.419 2.926", "H 3.513 -2.329 2.877", "H 2.591 -2.654 4.082", "H -0.073 -3.541 1.983", "H 0.663 -2.315 1.127"], "the products' complex": ["Si -1.127 0.529 3.923", "Si -2.213 -1.365 3.061", "Si -0.537 -2.780 2.229", "Si 0.542 -1.767 0.410", "Si 1.386 0.358 0.958", "Si -0.116 1.711 2.165", "Si -1.844 2.535 0.808", "Si -2.902 0.713 -0.223", "Si -3.775 -0.739 1.417", "Si -1.030 -1.535 -1.316", "O 4.022 1.697 -1.966", "O -1.742 -0.032 -1.178", "Cl 4.923 -1.127 -1.119", "O -0.207 1.736 -2.788", "O 2.681 -1.613 -3.170", "O 2.123 0.865 -3.469", "H -2.097 1.419 4.620", "H -0.105 0.093 4.915", "H -2.948 -2.067 4.152", "H -1.118 -4.078 1.786", "H 0.433 -3.057 3.324", "H 1.653 -2.638 -0.068", "H 2.605 0.182 1.794", "H 1.779 1.071 -0.285", "H 0.657 2.861 2.718", "H -2.832 3.276 1.641", "H -1.307 3.462 -0.228", "H -4.002 1.144 -1.126", "H -4.382 -1.947 0.793", "H -4.862 0.035 2.079", "H -2.094 -2.571 -1.242", "H -0.399 -1.580 -2.657", "H -0.756 1.144 -2.232", "H 4.365 0.828 -1.624", "H 3.685 2.160 -1.181", "H 1.999 -2.202 -2.813", "H -0.110 2.551 -2.271", "H 1.199 1.166 -3.154", "H 3.384 -1.559 -2.469", "H 2.843 1.275 -2.855", "H 2.229 -0.153 -3.360"], "saddle 2": ["Si -0.403 -2.511 3.469", "Si -1.390 -0.646 2.436", "Si -2.350 -1.359 0.416", "Si -0.740 -2.302 -1.011", "Si 0.171 -4.171 0.075", "Si 1.217 -3.440 2.045", "Si 2.824 -1.790 1.589", "Si 1.848 0.136 0.634", "Si 0.286 0.974 2.158", "Si 1.080 -0.894 -1.467", "O -0.051 0.857 -0.954", "O -1.448 1.456 -1.701", "Cl -0.377 5.299 -2.432", "O -1.985 3.563 -0.386", "O -0.679 2.546 -3.872", "O 1.342 2.980 -1.254", "H -1.444 -3.533 3.772", "H 0.229 -2.105 4.755", "H -2.461 -0.104 3.324", "H -3.332 -2.431 0.750", "H -3.101 -0.257 -0.235", "H -1.387 -2.722 -2.288", "H 1.160 -4.852 -0.805", "H -0.889 -5.157 0.425", "H 1.893 -4.582 2.727", "H 3.454 -1.362 2.871", "H 3.894 -2.303 0.691", "H 2.919 1.118 0.313", "H -0.266 2.279 1.712", "H 0.946 1.184 3.478", "H 1.145 -0.280 -2.814", "H 2.266 -1.830 -1.506", "H 0.528 1.714 -1.109", "H -1.677 2.280 -1.107", "H 2.090 2.844 -1.857", "H -1.522 3.569 0.468", "H -1.515 4.232 -0.943", "H -1.378 2.533 -4.545", "H -0.611 3.488 -3.578", "H 0.830 3.736 -1.636", "H -1.115 1.842 -2.605"]}, "notes_on_the_results": {"doubts": ["By r²SCAN-D4, saddle 2 is lower than saddle 1, so its own lowest path would cross that one."]}, "run_times": ["search by a learned potential (OrbMol-v2) plus a model of solvation, 3 runs (41 atoms): 432 to 812 s each on 32 vCPUs (AMD EPYC, Intel Xeon).", "convergence of saddles, with the descents to their ends, by B3LYP-D4 in C-PCM water, in PySCF, 3 runs (41 atoms): 3,279 to 5,223 s each on 32 vCPUs (AMD EPYC, Intel Xeon).", "relaxation of the lowest candidates by B3LYP-D4 in C-PCM water, in PySCF, 4 runs (41 atoms): 469 to 1,951 s each on 32 vCPUs (AMD EPYC, Intel Xeon).", "vibrations by B3LYP-D4 in C-PCM water, in PySCF, 17 runs (26 to 41 atoms): 543 to 2,268 s each on 32 vCPUs (AMD EPYC, Intel Xeon).", "def2-TZVPD single points in PySCF, in four functionals in SMD water, and in ωB97M-V also in C-PCM and a vacuum, 7 runs (41 atoms): 1,124 to 2,493 s each on 16 vCPUs (AMD EPYC, Intel Xeon).", "search by a learned potential (OrbMol-v2) plus a model of solvation, 5 runs (15 to 27 atoms): 37 to 351 s each on 16 vCPUs (AMD EPYC, Intel Xeon).", "relaxation of the lowest candidates by B3LYP-D4 in C-PCM water, in PySCF, 2 runs (26 to 27 atoms): 52 to 148 s each on 16 vCPUs (AMD EPYC, Intel Xeon).", "relaxation of the lowest candidates by B3LYP-D4 in C-PCM water, in PySCF, 4 runs (3 to 15 atoms): 17 to 277 s each on 4 vCPUs (AMD EPYC, Intel Xeon).", "vibrations by B3LYP-D4 in C-PCM water, in PySCF, 4 runs (3 to 15 atoms): 7 to 371 s each on 4 vCPUs (AMD EPYC, Intel Xeon).", "def2-TZVPD single points in PySCF, in four functionals in SMD water, and in ωB97M-V also in C-PCM and a vacuum, 5 runs (3 to 26 atoms): 18 to 874 s each on 4 vCPUs (AMD EPYC, Intel Xeon).", "search by a learned potential (OrbMol-v2) plus a model of solvation, 2 runs (3 to 4 atoms): 10 to 60 s each on 4 vCPUs (AMD EPYC).", "def2-TZVPD single points in PySCF, in four functionals in SMD water, and in ωB97M-V also in C-PCM and a vacuum (27 atoms): 681 s on 8 vCPUs (Intel Xeon)."]}